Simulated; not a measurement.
{"material": "A free film of polar orthorhombic (Pca2₁) ZrO2 with (001) faces, 6 layers of cations thick, in a 1×2 cell, at its crystal's own lattice, with 2 × (OH⁻ added on the polarisation's positive face and H⁺ added on its negative one) in the cell, doped with 1 × (1 Al for Zr and 1 interstitial H) in the cell", "series": ["A free film of a compound in the phase polar orthorhombic (Pca2₁) with (001) faces, 6 layers of cations thick, in a 1×2 cell, at its crystal's own lattice, with 2 × (OH⁻ added on the polarisation's positive face and H⁺ added on its negative one) in the cell, doped with 1 × (1 Al for the host's cation and 1 interstitial H) in the cell. What changes is the compound.", "A free film of ZrO2, 6 layers of cations thick, with 4 in each, at its crystal's own lattice, doped with 1 × (1 Al for Zr and 1 interstitial H) in the cell. What changes is the phase and its face.", "A free film of polar orthorhombic (Pca2₁) ZrO2 with (001) faces, 6 layers of cations thick, in a 1×2 cell, at its crystal's own lattice, with 2 × (OH⁻ added on the polarisation's positive face and H⁺ added on its negative one) in the cell, doped with 1 × (a dopant's neutral group) in the cell. What changes is the dopant."], "method": "Plane-wave PAW DFT in VASP 6.6.1, with static nuclei and a 600 eV cutoff, on a neutral periodic film of Zr23AlO50H5 with 14 Å of vacuum and a dipole correction. It was cut from the crystal's r²SCAN+rVV10 structure (indexed on a cell of 5.273, 5.062 and 5.085 Å at 90.0°, 90.0° and 90.0°), with a face of 5.062 × 10.546 Å at 90.0°. Energies are on a 2×1 k-mesh that is shifted off Γ. Levels are on a 2×1 one with Γ, which can miss a band's edge, and so are HSE06's energies, as differences from r²SCAN+rVV10's. One-shot HSE06 is HSE06's energy and levels on r²SCAN+rVV10's orbitals, without self-consistency. There is no vibrational energy, substrate or electrode. The cell has 24 cation sites, 4 in each layer, so the dopants aren't dilute. At each depth the learned potential PET-MAD, with an electrostatic term of ours, searched their sites and surroundings, from the undoped film's r²SCAN+rVV10 structure. The dopants stay in the named layers of cations, or for an anion beside them, and anything that only balances their charge may lie about a layer further. The middle is only 2 layers under a face's, so it isn't the bulk. It is both central layers, which dopants may share, so the sign of the vacuum's step there can depend on which the search took. The faces' water and hydroxyls start as in the undoped film. Their protons may move, and their O may be replaced or taken, but they weren't otherwise searched again. A vacancy is the undoped film's site that ends empty, so one at an adsorbed water's or hydroxyl's place means that this has filled the vacancy in the lattice. r²SCAN+rVV10 relaxed the lowest few, with every atom free and steps from PET-MAD, and the other functionals' values are single points on the lowest that keeps the phase, or failing that the lowest. For the solution energy the undoped film takes up 1 cation of corundum and 0.5 H2O and gives off 1 cation of monoclinic ZrO2, with molecules as free ones at 0 K. By our own mark, a doped film keeps its phase if the bonds of the half of its cations that lie furthest from the dopants are, as vectors, within 0.16 Å of the undoped film's on average.", "known_errors": ["r²SCAN+rVV10's segregation energies, against 4 estimated from annealed surfaces (Y in ZrO2 and Al2O3, Ca in MgO and Mg in Al2O3): 143% off on average (our mark is 50%), and 3 are too large in size; 4 of 4 have the right sign. This missed our marks. Their trends across dopants, and the solution energies, are unchecked.", "The crystals' ionisation energies in HSE06, one-shot or self-consistent, against 9 from photoemission on oxides and GaN: 7% off on average (our mark is 10%), and 3 are too large in size; the changes between them are 71% off (mark 50%), and 24 of 27 go the right way. This missed our marks.", "A search with twice the effort, from another seed, found a lower form, by over 0.05 eV a cell, in 3 of 35 of the dopants' depths that keep their phase. The largest gain was 1.05 eV a cell, or 70% of their mean solution energy.", "With hydrogen on the faces, the levels depend on which of several nearly tied arrangements is lowest. In 33 of our first 94 watered films with several forms, those within 0.1 eV of each other differed by over 0.5 eV in the vacuum's step, and by up to 1.9 eV, or 30% of an ionisation energy.", "In PBEsol, Quantum ESPRESSO's energies for each area differ from VASP's by 1.1% on average, in 82 of our bare films.", "On average over the 319 of our bare ZrO2 films that had both, one-shot HSE06 differs from self-consistent HSE06 by 0.2% in the energy for each area, +0.05 eV (+0.6%) in the ionisation energy and +0.12 eV (+2.4%) in the gap.", "A dopant's own empty level may be further off. One-shot gaps are wider than self-consistent ones by 10% in TiO2, 32% in CeO2, and within 5% of them in our other compounds that had both.", "A doped film often has several nearly tied forms, and which is lowest can change the vacuum's step by 1 eV, or as much as its whole size."], "thickness_at_the_crystal's_density_nm": 1.53, "the_polarisation's_positive_face": "bottom", "segregation_energy_eV_per_Al": {"about": "The film's energy with the dopants there, over that with them in its middle.", "in the top layer": {"r²SCAN+rVV10": -1.375, "r²SCAN": -1.335, "PBEsol": -1.282, "LDA": -1.337, "one-shot HSE06": -1.435, "methods_agree_on_the_sign": "yes"}, "in the bottom layer": {"r²SCAN+rVV10": -1.428, "r²SCAN": -1.369, "PBEsol": -1.229, "LDA": -1.302, "one-shot HSE06": -1.352, "methods_agree_on_the_sign": "yes"}}, "about_the_edges": "Against the vacuum beside each face. The film's own edges are its last filled and first empty levels, wherever in the film they lie.", "the_undoped_film's_own_edges_eV": {"r²SCAN+rVV10": {"top": {"ionisation_energy": 5.89, "electron_affinity": 1.75}, "bottom": {"ionisation_energy": 6.8, "electron_affinity": 2.66}, "gap": 4.14}, "one-shot HSE06": {"top": {"ionisation_energy": 6.64, "electron_affinity": 1.3}, "bottom": {"ionisation_energy": 7.55, "electron_affinity": 2.22}, "gap": 5.34}}, "about_the_sites": "Coordinations are Hoppe's effective ones, with their weighted bond lengths, and charges are Bader's.", "with_the_dopants": {"in the top layer": {"search": "PET-MAD relaxed 1182 starts, of which 0 left the phase, and r²SCAN+rVV10 relaxed 3. Of PET-MAD's starts, 4 came from the forms that like dopants or hosts take. The others ended +0.00 and +0.32 eV from this one.", "r²SCAN+rVV10_change_in_the_bonds_far_from_them_A": 0.01, "that_change_in_each_layer_from_the_top_A": [0.45, 0.14, 0.04, 0.02, 0.01, 0.0], "solution_energy_eV_per_Al": {"r²SCAN+rVV10": -0.823, "r²SCAN": -0.774, "PBEsol": -0.785, "LDA": -0.925, "one-shot HSE06": -0.762, "methods_agree_on_the_sign": "yes"}, "change_from_the_undoped_film_in_the_top's_vacuum_over_the_bottom's_eV": {"r²SCAN+rVV10": 1.42, "r²SCAN": 1.42, "PBEsol": 1.35, "LDA": 1.37}, "the_film's_own_edges_eV": {"r²SCAN+rVV10": {"top": {"ionisation_energy": 7.15, "electron_affinity": 3.16}, "bottom": {"ionisation_energy": 6.65, "electron_affinity": 2.66}, "gap": 3.98}, "one-shot HSE06": {"top": {"ionisation_energy": 7.93, "electron_affinity": 2.72}, "bottom": {"ionisation_energy": 7.43, "electron_affinity": 2.22}, "gap": 5.21}}, "r²SCAN+rVV10_sites": [{"what": "Al", "depth_under_the_top_layer_A": 0.25, "coordination": 4.5, "bond_A": 1.848, "bader_charge_e": 2.5}, {"what": "H", "depth_under_the_top_layer_A": -1.98, "distances_to_those_before_A": [2.9]}]}, "in the middle": {"search": "PET-MAD relaxed 735 starts, of which 23 left the phase, and r²SCAN+rVV10 relaxed 5. Of PET-MAD's starts, 7 came from the forms that like dopants or hosts take. The others ended +0.16, +0.16, +0.42 and +0.46 eV from this one.", "r²SCAN+rVV10_change_in_the_bonds_far_from_them_A": 0.03, "that_change_in_each_layer_from_the_top_A": [0.01, 0.03, 0.05, 0.25, 0.12, 0.05], "solution_energy_eV_per_Al": {"r²SCAN+rVV10": 0.553, "r²SCAN": 0.561, "PBEsol": 0.497, "LDA": 0.412, "one-shot HSE06": 0.674, "methods_agree_on_the_sign": "yes"}, "change_from_the_undoped_film_in_the_top's_vacuum_over_the_bottom's_eV": {"r²SCAN+rVV10": -0.14, "r²SCAN": -0.14, "PBEsol": -0.13, "LDA": -0.14}, "the_film's_own_edges_eV": {"r²SCAN+rVV10": {"top": {"ionisation_energy": 5.88, "electron_affinity": 1.71}, "bottom": {"ionisation_energy": 6.93, "electron_affinity": 2.76}, "gap": 4.17}, "one-shot HSE06": {"top": {"ionisation_energy": 6.63, "electron_affinity": 1.3}, "bottom": {"ionisation_energy": 7.69, "electron_affinity": 2.36}, "gap": 5.33}}, "r²SCAN+rVV10_sites": [{"what": "Al", "depth_under_the_top_layer_A": 7.29, "coordination": 5.8, "bond_A": 1.934, "bader_charge_e": 2.52}, {"what": "H", "depth_under_the_top_layer_A": 8.5, "distances_to_those_before_A": [2.26]}]}, "in the bottom layer": {"search": "PET-MAD relaxed 871 starts, of which 0 left the phase, and r²SCAN+rVV10 relaxed 2. Of PET-MAD's starts, 2 came from the forms that like dopants or hosts take. The others ended +0.26 eV from this one.", "r²SCAN+rVV10_change_in_the_bonds_far_from_them_A": 0.01, "that_change_in_each_layer_from_the_top_A": [0.0, 0.0, 0.01, 0.02, 0.06, 0.16], "solution_energy_eV_per_Al": {"r²SCAN+rVV10": -0.875, "r²SCAN": -0.809, "PBEsol": -0.732, "LDA": -0.889, "one-shot HSE06": -0.678, "methods_agree_on_the_sign": "yes"}, "change_from_the_undoped_film_in_the_top's_vacuum_over_the_bottom's_eV": {"r²SCAN+rVV10": 0.27, "r²SCAN": 0.26, "PBEsol": 0.25, "LDA": 0.26}, "the_film's_own_edges_eV": {"r²SCAN+rVV10": {"top": {"ionisation_energy": 5.92, "electron_affinity": 1.69}, "bottom": {"ionisation_energy": 6.57, "electron_affinity": 2.34}, "gap": 4.23}, "one-shot HSE06": {"top": {"ionisation_energy": 6.68, "electron_affinity": 1.29}, "bottom": {"ionisation_energy": 7.32, "electron_affinity": 1.94}, "gap": 5.38}}, "r²SCAN+rVV10_sites": [{"what": "Al", "depth_under_the_top_layer_A": 12.18, "coordination": 4.9, "bond_A": 1.866, "bader_charge_e": 2.5}, {"what": "H", "depth_under_the_top_layer_A": 13.62, "distances_to_those_before_A": [2.24]}]}}, "r²SCAN+rVV10_structure_with_the_dopants_in_the_bottom_layer": {"cell_A": [[5.062, 0.0, 0.0], [0.0, 10.546, 0.0], [0.0, 0.0, 30.5]], "fractional_positions": {"H": "0.4343 0.6368 0.7706; 0.4709 0.1174 0.7703; 0.1048 0.7503 0.2523; 0.6794 0.4639 0.2426; 0.2956 0.1848 0.2294", "O": "0.4514 0.6576 0.7400; 0.9750 0.8971 0.7398; 0.4575 0.1048 0.7391; 0.5025 0.3799 0.7373; 0.0451 0.4170 0.6803; 0.9176 0.6685 0.6802; 0.9471 0.1625 0.6801; 0.4912 0.8668 0.6673; 0.9873 0.9030 0.6567; 0.4546 0.6079 0.6561; 0.4675 0.1143 0.6557; 0.5342 0.3621 0.6543; 0.9287 0.5690 0.5948; 0.0813 0.3133 0.5939; 0.9477 0.0694 0.5897; 0.0752 0.8091 0.5865; 0.5549 0.8830 0.5769; 0.5505 0.3813 0.5734; 0.4718 0.6338 0.5732; 0.4756 0.1318 0.5726; 0.0897 0.4365 0.5131; 0.9347 0.1835 0.5094; 0.0918 0.9355 0.5089; 0.9445 0.6807 0.5074; 0.5513 0.3656 0.4908; 0.4708 0.1146 0.4898; 0.5611 0.8655 0.4894; 0.4766 0.6162 0.4892; 0.0901 0.3110 0.4318; 0.1035 0.8079 0.4288; 0.9229 0.5571 0.4284; 0.9326 0.0600 0.4270; 0.5432 0.3811 0.4084; 0.4656 0.1278 0.4071; 0.4615 0.6284 0.4051; 0.5608 0.8795 0.4030; 0.8971 0.2014 0.3530; 0.9186 0.6937 0.3523; 0.1025 0.9382 0.3500; 0.0835 0.4430 0.3498; 0.5288 0.3677 0.3259; 0.4329 0.1234 0.3255; 0.4747 0.6237 0.3173; 0.5486 0.8623 0.3139; 0.8822 0.0615 0.2838; 0.9242 0.5878 0.2711; 0.0471 0.3133 0.2688; 0.0245 0.8201 0.2679; 0.5314 0.4042 0.2428; 0.4217 0.1238 0.2408", "Zr": "0.1921 0.7805 0.7035; 0.7520 0.0050 0.6984; 0.6881 0.5014 0.6973; 0.2969 0.2633 0.6968; 0.7495 0.7386 0.6191; 0.7423 0.2294 0.6136; 0.2694 0.9794 0.6133; 0.2698 0.4858 0.6130; 0.7395 0.5167 0.5319; 0.2775 0.2629 0.5312; 0.7473 0.0130 0.5306; 0.2792 0.7631 0.5298; 0.2708 0.4842 0.4502; 0.7388 0.2298 0.4483; 0.2785 0.9811 0.4470; 0.7518 0.7318 0.4466; 0.2617 0.2646 0.3693; 0.7235 0.5119 0.3661; 0.2896 0.7651 0.3643; 0.7431 0.0217 0.3622; 0.2368 0.9932 0.2868; 0.2249 0.4742 0.2861; 0.7005 0.2373 0.2830", "Al": "0.7706 0.7241 0.2997"}}, "run_times": ["a crystal's r²SCAN+rVV10 relaxation in VASP, with steps from PET-MAD, 2 runs (12 atoms): 274 to 1,361 s each on 16 vCPUs (AMD EPYC).", "a search of the faces with the learned potential PET-MAD, 4 runs (36 to 78 atoms): 276 to 700 s each on 16 vCPUs (AMD EPYC, Intel Xeon).", "a film's r²SCAN+rVV10 relaxation in VASP, with steps from PET-MAD, 16 runs (78 to 79 atoms): 842 to 2,477 s each on 16 vCPUs (AMD EPYC, Intel Xeon).", "a search of the dopants' sites with the learned potential PET-MAD, 16 runs (79 atoms): 207 to 1,927 s each on 32 vCPUs (AMD EPYC, Intel Xeon).", "a search of the dopants' sites with the learned potential PET-MAD, 7 runs (79 atoms): 29 to 148 s each on 8 vCPUs (AMD EPYC, Intel Xeon).", "a film's single points in VASP, in r²SCAN+rVV10, r²SCAN, PBEsol and the LDA, with Bader's charges by critic2, 4 runs (78 to 79 atoms): 1,707 to 3,666 s each on 16 vCPUs (AMD EPYC, Intel Xeon).", "a film's one-shot HSE06 single point in VASP, after one in r²SCAN+rVV10, 4 runs (78 to 79 atoms): 608 to 1,006 s each on 32 vCPUs (AMD EPYC).", "a crystal's single points in VASP, in r²SCAN+rVV10, r²SCAN, PBEsol and the LDA, with Bader's charges by critic2, 2 runs (10 to 24 atoms): 283 to 511 s each on 8 vCPUs (AMD EPYC).", "a crystal's one-shot HSE06 single point in VASP, after one in r²SCAN+rVV10 (24 atoms): 177 s on 16 vCPUs (AMD EPYC).", "a crystal's r²SCAN+rVV10 relaxation in VASP, with steps from PET-MAD (10 atoms): 385 s on 8 vCPUs (AMD EPYC).", "a crystal's one-shot HSE06 single point in VASP, after one in r²SCAN+rVV10, 2 runs (10 to 12 atoms): 153 to 197 s each on 8 vCPUs (AMD EPYC).", "a crystal's single points in VASP, in r²SCAN+rVV10, r²SCAN, PBEsol and the LDA, with Bader's charges by critic2 (12 atoms): 179 s on 16 vCPUs (AMD EPYC).", "a molecule's r²SCAN+rVV10 relaxation in VASP, and its single points in the other functionals (3 atoms): 457 s on 16 vCPUs (AMD EPYC)."]}